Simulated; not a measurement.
{"title": "Selective deposition: a molecule's loss from a full layer of Hhfac [hexafluoroacetylacetone (enol)] on bare Cu(111), by H₂ [hydrogen]", "notation": "A star marks what is bound to the surface. Where an atom or a bond is called the face's, it may be the layer's.", "scope": "Only a few sorts of loss were searched, and “the by-product” is whatever leaves the layer. The co-reactant has to react within the layer. Any that splits elsewhere on the metal and diffuses in is left out. No other isomer of what leaves was searched.", "series": [{"series": "Selective deposition: a molecule's loss from a layer of Hhfac [hexafluoroacetylacetone (enol)] on each surface, by H₂ [hydrogen]", "what_changes": "the surface"}, {"series": "Selective deposition: a molecule's loss from a layer of each inhibitor on bare Cu(111), by H₂ [hydrogen]", "what_changes": "the inhibitor"}, {"series": "Selective deposition: a molecule's loss from a layer of Hhfac [hexafluoroacetylacetone (enol)] on bare Cu(111), by each co-reactant", "what_changes": "the co-reactant"}], "method": {"slab": "The slab was cut from the bulk crystal, with 4 atomic layers. The lowest 2 are held at the bulk's places. Its pattern was then repeated in a wider cell. It carries a layer of C₅HO₂F₆ from Hhfac, held by O–Cu bonds (Hhfac → C₅HO₂F₆* + ½ H₂), with 4 in the cell, or 2.7 per nm². Learned potentials proposed that packing, and it's full by our own criterion. For each sort of loss up to three molecules were tried, from the half that the potential finds better held (or the nearest pairs, for a disulfide), and the easiest is given. A weaker one may go sooner, and the last ones later. For this record DFT relaxed all but the 54 held atoms of the slab's 164 (Cu₁₀₈C₂₀H₄O₈F₂₄), in a periodic cell of 13.08 by 13.08 Å at 120° (1.48 nm²) that is 27.5 Å high.", "dft": "Plane-wave PAW DFT, with a cutoff of 570 eV (around which the plane waves fade out), a 2×2 mesh of k-points shifted from Γ by 0.5 and 0.5 of a step, Gaussian smearing of 0.2 eV and a dipole correction. Each gas is one molecule in a box, at the same cutoff. Structures were converged on r²SCAN+rVV10's own forces, to 0.03 eV/Å unless a doubt says otherwise, by our optimiser, in which a learned potential only chooses the next point. Each energy is then a single point with a search for lower electronic states, magnetic ones included. The values in optB88-vdW, rev-vdW-DF2 and RPBE are such single points on r²SCAN+rVV10's structures, and not those methods' own minima or saddles. RPBE has no dispersion term, so can put a state that dispersion binds, as it does a large adsorbed molecule, far too high.", "search_for_poses": "The bound state is the lowest unreacted one that the searches for reactions met, so only places near the reacting sites were tried.", "search_for_reactions": "The sorts of reaction were chosen by rule, from the molecule's groups and the face's sites. Each was searched with the potential PET-MAD (PET-MAD-S 1.6, learned from r²SCAN without spin), with D3(BJ) added, from many docked starts at a few sites of each kind, by climbing from half-made bonds and by driving them. DFT followed the likeliest paths of the likeliest sorts, going by their tops and by how firmly their products are held. A product is its own path's, and a lower one may lie at another site. A saddle has a negative curvature in DFT, and was followed down on both sides. No barrier was searched for between the gas, the bound state and a path's own start. A lower path, or another reaction altogether, may exist.", "warnings": "The optimiser's points go through the program's interface for dynamics, which can warn of a trajectory's energy whenever the search jumps to an unrelated structure. A real change of electronic state at a given structure shows against its single point, and is then listed as a doubt.", "states": "All of these are r²SCAN+rVV10's, unless a key names another method. An atom's number is its place in the cell, and a bonded neighbour is any atom within about 1.3 times the sum of the covalent radii, which at a saddle can be a mere contact. Energies count from the surface before the step, with any arriving gas far away. An imaginary wavenumber is from DFT's curvature along a direction that the optimiser's model gave, so its size is a lower limit. Where a molecule has no bound empty level, its LUMO is a state of its box. The dipole is the whole cell's, and is positive where its positive end is on top. Lists of vibrations hold the other atoms still, and so can give a smaller imaginary one. Positions are those of the molecule and the atoms that hold it, with the vacuum along +z."}, "known_errors": ["This method's transition states missed our check against measurements: r²SCAN+rVV10 put 18 of 19, mostly of small molecules on silicon and metals, lower against the gas than experiments do, and was off by 0.38 eV on average (76% of their mean size, or 3.7 decades in a rate at 250 °C), and rev-vdW-DF2 by 0.30 eV (59%). A second check judged r²SCAN+rVV10's mean errors by pass marks that we fixed beforehand. Its measurements are mostly of small molecules, and its desorptions mostly of weakly bound ones, near 200 K. The 55 free-energy barriers to desorption from metals were 22% off, mostly too high, which passes, but is no better than guessing one value for all (rev-vdW-DF2 was 30% off, mostly too low, and misses). Without Au and Ag r²SCAN+rVV10's error is 32%, which would miss. The 31 on bare oxides and graphite were 18% off, which passes (rev-vdW-DF2 was 29% off, and misses). The 20 prefactors of desorption were 1.5 decades off, mostly too high, which only just passes, but is no better than guessing one value for all. The 16 free-energy barriers to a first reaction on metals were 26% off, mostly too low, which misses (rev-vdW-DF2 was 26% off, mostly too low, and misses). The 14 free-energy barriers to a layer's decomposition on metals were 51% off, mostly too high, which misses, and is no better than guessing one value for all (rev-vdW-DF2 was 50% off, and misses). The worst was four times too high, in a perfect layer that left its fragments no free site, and 3 more layers gave no value. The 10 chances that a precursor reacts at a collision were 4.2 decades off, too high in 8, which misses, and is no better than guessing one value for all (rev-vdW-DF2 was 4.0 decades off, too high in 8, and misses). About half of those references are our estimates from the dose that saturates a face, whereas the calculation is for its best site. The 12 chances that H₂ or CH₄ reacts at a collision with a metal were 1.6 decades off, too high in 12, which passes (rev-vdW-DF2 was 1.0 decades off, too high in 10, and passes). The 43 full layers' densities were 27% off, which misses. On metals the outcome was right for 42 of 43 molecules that react on heating, and 18 of 27 that leave whole, which misses. Another 5 of its slowest cases hadn't ended. No rate was checked for a precursor of Mo, Ru or Hf, on a native oxide, or for any precursor on a layer.", "Outside the rates, energies are electronic ones, extrapolated to no smearing, with no zero-point, thermal or entropy terms and no spin–orbit coupling. They hold for this slab and coverage, and the slab's size wasn't varied for this case.", "The layer is one small, perfect patch, and its neighbours' rearranging adds noise to every energy. A molecule beside a gap, a step or an earlier loss may go much sooner. One that has made further bonds to the face or to its neighbours, which this layer leaves out, may go much later.", "These are calculated steps on ideal slabs, and no forecast of whether or where a film grows, even where the methods agree. A rule that we built on such steps called 22 of 50 published cases of selective deposition rightly (44%), where always saying “no selectivity” gets 25."], "reactions": [{"sort": "the group's replacement by the co-reactant", "equation": "C₅HF₆O₂* + H₂ → Hhfac + H*", "reacting_bonds": {"where_the_path's_search_began": "at a Cu atom bonded to nine Cu and two O, for the second molecule that was tried", "bonds_to_form": ["H166–O127"], "bonds_to_break": ["H165–H166"], "pairs_that_the_search_drew_together": ["H165–Cu101"], "bonds_free_to_break_or_stay": ["O123–Cu96", "O123–Cu101", "O127–Cu101", "O127–Cu105"]}, "outcome": "One saddle was found on the path. Another proposed path has a saddle 0.13 eV lower in r²SCAN+rVV10, but was passed over, as its product was poorer or its other stages higher or not found. The product has a lower form, which a learned potential found and DFT relaxed, and the way to it wasn't calculated.", "values": [{"quantity": "energy of the highest saddle, from the reactants apart", "eV": {"optB88-vdW": 0.62, "rev-vdW-DF2": 0.56, "RPBE": 0.72}}, {"quantity": "largest rise to a saddle on the path itself", "definition": "The energy of the saddle less that of the adsorbed complex. The path itself starts 0.11 eV above the latter, and no barrier between those two was calculated.", "eV": {"r²SCAN+rVV10": 0.53, "optB88-vdW": 0.44, "rev-vdW-DF2": 0.4, "RPBE": 0.2}, "agreement": "The slab's 3 methods with dispersion span 0.13 eV, or 25% of r²SCAN+rVV10's value."}, {"quantity": "reaction energy with all the products on the surface, from the reactants apart", "eV": {"r²SCAN+rVV10": -0.22, "optB88-vdW": -0.28, "rev-vdW-DF2": -0.41, "RPBE": -1.09}, "agreement": "The slab's 3 methods with dispersion agree on the sign, and span 0.19 eV, or 86% of r²SCAN+rVV10's value. RPBE, without dispersion, has the same sign as r²SCAN+rVV10."}, {"quantity": "reaction energy with the by-product in the gas, from the reactants apart", "eV": {"r²SCAN+rVV10": 0.77, "optB88-vdW": 0.75, "rev-vdW-DF2": 0.22, "RPBE": -1.96}, "agreement": "The slab's 3 methods with dispersion agree on the sign, and span 0.55 eV, or 71% of r²SCAN+rVV10's value. RPBE, without dispersion, has the opposite sign to r²SCAN+rVV10."}, {"quantity": "the same, with the product in its settled form", "eV": {"r²SCAN+rVV10": 0.66, "optB88-vdW": 0.7, "rev-vdW-DF2": 0.16, "RPBE": -1.86}, "agreement": "The slab's 3 methods with dispersion agree on the sign, and span 0.54 eV, or 82% of r²SCAN+rVV10's value. RPBE, without dispersion, has the opposite sign to r²SCAN+rVV10."}, {"quantity": "desorption energy of the by-product, which includes the surface's relaxation afterwards, with no barrier searched for"}], "states": [{"state": "the path's start", "is": "a minimum", "energy_eV": 0.16, "lengths_Å": {"H166–O127": 2.11, "H165–H166": 0.79, "H165–Cu101": 3.01, "O123–Cu96": 2.37, "O123–Cu101": 2.03, "O127–Cu101": 2.95, "O127–Cu105": 2.05}, "other_bonds_since_the_reactants": "Cu102–H165 and Cu102–H166 formed, and Cu102–O137 and Cu106–O141 parted"}, {"state": "the saddle", "is": "a saddle", "lengths_Å": {"H166–O127": 1.23, "H165–H166": 1.02, "H165–Cu101": 2.61, "O123–Cu96": 2.24, "O123–Cu101": 2.16, "O127–Cu101": 3.04, "O127–Cu105": 2.49}, "angles_deg": {"H165–H166–O127": 175, "Cu101–O127–H166": 56, "Cu105–O127–H166": 83}, "imaginary_wavenumber_per_cm": 1068, "bonded_neighbours_Å": {"Cu96": "9 Cu at 2.50 to 2.58", "Cu101": "O123 2.16, 9 Cu at 2.46 to 2.59", "Cu105": "9 Cu at 2.47 to 2.54", "O123": "C124 1.26, Cu101 2.16", "O127": "H166 1.23, C126 1.28", "H165": "Cu102 1.62", "H166": "O127 1.23"}, "bader_charges_e": {"Cu96": 0.15, "Cu101": 0.17, "Cu105": 0.09, "O123": -1.2, "O127": -1.17, "H165": -0.33, "H166": 0.44}, "work_function_eV": 4.9, "dipole_e_Å": 0.07, "other_bonds_since_the_reactants": "Cu102–H165 formed, and Cu102–O137 and Cu106–O141 parted"}, {"state": "the path's end", "is": "a minimum", "energy_eV": -0.22, "lengths_Å": {"H166–O127": 1.0, "H165–H166": 3.55, "H165–Cu101": 1.71, "O123–Cu96": 3.72, "O123–Cu101": 2.92, "O127–Cu101": 4.06, "O127–Cu105": 3.49}, "bonded_neighbours_Å": {"Cu96": "9 Cu at 2.45 to 2.54", "Cu101": "H165 1.71, 9 Cu at 2.47 to 2.55", "Cu105": "9 Cu at 2.47 to 2.52", "O123": "C124 1.24", "O127": "H166 1.00, C126 1.31", "H165": "Cu101 1.71, Cu102 1.73, Cu97 1.73", "H166": "O127 1.00"}, "bader_charges_e": {"Cu96": 0.02, "Cu101": 0.12, "Cu105": -0.02, "O123": -1.19, "O127": -1.17, "H165": -0.29, "H166": 0.64}, "work_function_eV": 4.67, "dipole_e_Å": 0.24, "other_bonds_since_the_reactants": "Cu97–H165 and Cu102–H165 formed, and Cu102–O137 and Cu106–O141 parted"}, {"state": "the surface after the step", "is": "a minimum", "lengths_Å": {"H165–Cu101": 1.72}, "bonded_neighbours_Å": {"Cu96": "9 Cu at 2.46 to 2.55", "Cu101": "H165 1.72, 9 Cu at 2.49 to 2.56", "Cu105": "9 Cu at 2.47 to 2.52", "H165": "Cu101 1.72, Cu97 1.72, Cu102 1.72"}, "bader_charges_e": {"Cu96": 0.01, "Cu101": 0.09, "Cu105": -0.01, "H165": -0.28}, "work_function_eV": 4.98, "dipole_e_Å": -0.01, "other_bonds_since_the_reactants": "Cu97–H165 and Cu102–H165 formed, and Cu102–O137 and Cu106–O141 parted"}, {"state": "the leaving gas", "is": "a molecule of C₅H₂O₂F₆", "lengths_Å": {"H166–O127": 1.01}, "bonded_neighbours_Å": {"O123": "C124 1.23", "O127": "H166 1.01, C126 1.31", "H166": "O127 1.01"}, "bader_charges_e": {"O123": -1.15, "O127": -1.16, "H166": 0.65}, "homo_lumo_gap_eV": {"r²SCAN+rVV10": 3.76}}, {"state": "the settled product", "bonded_neighbours_Å": {"Cu96": "O113 2.17, 9 Cu at 2.46 to 2.59", "Cu101": "9 Cu at 2.47 to 2.53", "Cu105": "9 Cu at 2.48 to 2.51", "H165": "Cu97 1.72, Cu98 1.73, Cu102 1.74"}, "bader_charges_e": {"Cu96": 0.16, "Cu101": -0.01, "Cu105": -0.01, "H165": -0.29}, "work_function_eV": 4.88, "dipole_e_Å": 0.07}], "vibrations_at_its_top": {"method": "r²SCAN+rVV10, harmonic, with imaginary wavenumbers written as negative", "moving_atoms": "C5H3F6O2", "zero_point_energy_less_the_reactants_eV": 0.07, "wavenumbers_per_cm": [3219, 1625, 1603, 1542, 1504, 1330, 1308, 1255, 1193, 1178, 1161, 1154, 1114, 1100, 1077, 973, 926, 846, 815, 757, 736, 715, 660, 578, 568, 524, 505, 464, 438, 420, 347, 317, 309, 250, 245, 233, 153, 130, 119, 103, 82, 76, 67, 60, 54, 43, 32, -1076]}, "positions_Å": {"the saddle": "Cu96 -1.47 10.02 12.17; Cu101 0.69 8.74 12.12; Cu102 2.87 10.04 12.15; Cu105 2.89 7.50 12.16; O123 -0.30 9.33 13.95; C124 -0.52 8.72 15.02; C125 0.36 7.90 15.75; C126 1.66 7.60 15.42; O127 2.43 8.11 14.53; C128 2.34 6.45 16.16; F129 3.51 6.85 16.68; F130 2.59 5.45 15.30; F131 1.60 5.96 17.16; C132 -1.96 8.76 15.55; F133 -2.64 9.79 15.04; F134 -2.60 7.63 15.18; F135 -2.01 8.83 16.88; H136 -0.06 7.39 16.60; H165 2.26 10.16 13.64; H166 2.29 9.23 14.05", "the surface after the step": "Cu96 -1.47 10.01 12.09; Cu97 0.74 11.28 12.15; Cu101 0.71 8.78 12.18; Cu102 2.87 10.02 12.14; Cu105 2.89 7.52 12.11; H165 1.44 10.03 13.10"}}], "notes_on_the_results": {"doubts": ["No bound state of the whole molecule was found."]}, "run_times": ["r²SCAN+rVV10 relaxation, with the learned potential PET-MAD choosing the steps, 6 runs (151 to 166 atoms): 339 to 1,059 s each on 16 vCPUs (AMD EPYC, Intel Xeon).", "r²SCAN+rVV10 single point, with a search for lower electronic states, 9 runs (151 to 166 atoms): 1,598 to 4,174 s each on 16 vCPUs (AMD EPYC, Intel Xeon).", "r²SCAN+rVV10 relaxation of a molecule in the DFT code, with the learned potential PET-MAD choosing the steps, 2 runs (2 to 15 atoms): 11 to 96 s each on 8 vCPUs (AMD EPYC, Intel Xeon).", "r²SCAN+rVV10 single point of a molecule in the DFT code, with a search for lower electronic states, 2 runs (2 to 15 atoms): 14 to 110 s each on 8 vCPUs (AMD EPYC, Intel Xeon).", "search for the step's paths with the learned potential PET-MAD and D3(BJ) (166 atoms): 6,939 s on 32 vCPUs (AMD EPYC).", "r²SCAN+rVV10 search for saddles and their ends in the DFT code, with the learned potential PET-MAD choosing the steps (166 atoms): 9,194 s on 16 vCPUs (Intel Xeon).", "anneals by molecular dynamics, and relaxations with a learned potential, and not DFT (151 atoms): 71 s on one shared H100.", "rev-vdW-DF2 single point, with a search for lower electronic states, 2 runs (151 to 164 atoms): 812 to 1,222 s each on 16 vCPUs (AMD EPYC, Intel Xeon).", "optB88-vdW single point, with a search for lower electronic states, 2 runs (151 to 164 atoms): 1,046 to 1,130 s each on 16 vCPUs (Intel Xeon).", "RPBE single point, with a search for lower electronic states, 2 runs (151 to 164 atoms): 597 to 2,076 s each on 16 vCPUs (AMD EPYC, Intel Xeon).", "rev-vdW-DF2 single point of a molecule in the DFT code, with a search for lower electronic states, 2 runs (2 to 15 atoms): 11 to 55 s each on 8 vCPUs (AMD EPYC, Intel Xeon).", "optB88-vdW single point of a molecule in the DFT code, with a search for lower electronic states, 2 runs (2 to 15 atoms): 9 to 52 s each on 8 vCPUs (AMD EPYC, Intel Xeon).", "RPBE single point of a molecule in the DFT code, with a search for lower electronic states, 2 runs (2 to 15 atoms): 6 to 30 s each on 8 vCPUs (AMD EPYC, Intel Xeon).", "rev-vdW-DF2 single points on 4 structures in the DFT code, with a search for lower electronic states (166 atoms): 4,128 s on 16 vCPUs (Intel Xeon).", "optB88-vdW single points on 4 structures in the DFT code, with a search for lower electronic states (166 atoms): 10,855 s on 16 vCPUs (Intel Xeon).", "RPBE single points on 4 structures in the DFT code, with a search for lower electronic states (166 atoms): 8,836 s on 16 vCPUs (Intel Xeon).", "r²SCAN+rVV10 force constants by finite differences in the DFT code, 6 runs (151 to 166 atoms): 1,244 to 12,410 s each on 16 vCPUs (AMD EPYC, Intel Xeon).", "r²SCAN+rVV10 force constants by finite differences in the DFT code, 2 runs (2 to 15 atoms): 23 to 527 s each on 8 vCPUs (AMD EPYC)."]}